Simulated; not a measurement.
{"formula": "BaAlSi", "space_group": "Pnma", "property": "plasma frequency and Fermi velocity", "method": {"name": "r²SCAN", "program": "The DFT code and BoltzTraP2 26.3.1", "known_error": "In our tests on 28 metals, its plasma frequencies missed the measured ones by 13% in the median and were mostly too high, most of all in the magnets Fe and FeSn, at 1.7 and 2.6 times the measured."}, "notes": ["BoltzTraP2 interpolated the bands from 750 irreducible k-points. The sums over the Fermi surface are at 300 K, without spin–orbit coupling. The plasma frequency is Drude's, unscreened. All electrons are taken to have one mean free path λ, which isn't calculated. Correlations that make electrons heavier are left out."], "values": {"plasma_frequency_eV": 2.4, "rms_fermi_velocity_1e5_m_per_s": 4.88, "resistivity_times_mean_free_path_1e-16_ohm_m2": 44.9, "lowest_plasma_frequency_eV": 1.69, "highest_plasma_frequency_eV": 3.05, "resistivity_times_mean_free_path_along_best_axis_1e-16_ohm_m2": 29.9, "resistivity_times_mean_free_path_along_worst_axis_1e-16_ohm_m2": 93.5}, "structure": {"cell": {"a": 7.643, "b": 4.242, "c": 10.236}, "sites": [["Ba", "4c", 0.0112, 0.25, 0.1932], ["Al", "4c", 0.122, 0.25, 0.545], ["Si", "4c", 0.2914, 0.25, 0.9311]], "relaxed_in": "r²SCAN", "starting_structure": "a calculated one from the Alexandria database"}, "ground_state": {"method": "r²SCAN", "program": "dft", "energy_above_hull_meV_per_atom": 33, "magnetic_order": "none"}, "notes_on_the_results": {"notes": ["The plasma frequency is 3.05 eV along b, 2.26 along c and 1.69 along a, with a root mean square of 2.40. On their own k-mesh, these sums have 0.26 states per eV and atom at the Fermi level.", "The resistivity times λ is 29.9 × 10⁻¹⁶ Ω m² along b, 44.2 along c and 93.5 along a, with a harmonic mean of 44.9.", "The remaining notes are on the crystal's structure and ground state.", "The crystal lies 33 meV per atom above another structure of this formula, one built by analogy with a form of CaAlSi, in space group P-6m2."]}, "run_times": {"this_property": ["r²SCAN single point with band energies, 7 runs (12 atoms, 144 k-points): from 9 s (bands at 54 k-points) to 26 s (bands at 320 k-points) on 16 vCPUs, summing to 1.7 min.", "BoltzTraP2, band interpolation and Boltzmann transport, 4 runs (12 atoms, 4 bands): from 3 s (54 irreducible k-points) to 4 s (750 irreducible k-points) on 4 vCPUs (Intel Xeon), summing to 14 s.", "Together these used 28 vCPU-minutes."]}}